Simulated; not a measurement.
{"formula": "ZnTe", "space_group": "F-43m", "property": "lattice thermal conductivity", "of": {"temperature_K": 300}, "method": {"name": "the phonons' Boltzmann equation with three-phonon, four-phonon and isotope scattering, and wave-like tunnelling between branches, on forces from r²SCAN+rVV10", "program": "The DFT code, phono3py 4.13 and FourPhonon 1.3, with our own scripts for the force constants", "known_error": "In our test of r²SCAN near 300 K on 44 crystals that are bonded in three dimensions, it lay typically 13% above single crystals' measured values and 50% above polycrystals', and one in ten was off by a factor of 2."}, "notes": ["The conductivity is a mean over directions, for the perfect lattice as it is at 0 K, whether or not that survives to this temperature.", "The force constants were fitted to the forces in 76 randomly displaced supercells, with Born charges found by perturbation theory with r²SCAN.", "The strongest bonds set the cubic forces' share, which says little of a loosely held atom.", "The carriers' medians are weighted by the heat that each mode carries, and that of the free path needn't be the product of the other two. These medians follow whichever modes still carry the heat, so more scattering can raise them.", "Branches are counted from the lowest at each wavevector.", "The phonons' mesh has 9,261 wavevectors, and a listed mode's share of the heat is that of all its equivalent wavevectors together. The modes nearest Γ also stand for the longer waves that the mesh misses, so their shares, and those of the lowest frequencies, depend on the mesh. The four-phonon rates are sampled at random, so the lifetime and share of a mode that is scattered mostly that way can be far off.", "Tunnelling between branches is in the conductivity, and is left out of the shares of the heat and of the medians. Tunnelling isn't calculated again for any figure in grains, with one isotope or without four-phonon scattering.", "The grains' walls are taken to scatter every phonon.", "Wavevectors q are in the reciprocal axes of the conventional cell.", "The values leave out spin–orbit coupling.", "The remaining notes are on the crystal's structure and ground state.", "The gap in r²SCAN+rVV10 is typically 20 to 30% too narrow, by our tests.", "With spin–orbit coupling a gap in r²SCAN+rVV10 is usually too narrow, so it needn't be nearer the real one than the gap without."], "values": {"conductivity_W_per_m_K": 21, "isotopically_pure_conductivity_W_per_m_K": 22, "conductivity_in_100_nm_grains_W_per_m_K": 6.9, "lattice_thermal_diffusivity_mm2_per_s": 15, "isochoric_heat_capacity_MJ_per_m3_K": 1.42, "heat_carriers": {"median_free_path_nm": 470, "median_speed_km_per_s": 2.1, "median_lifetime_ps": 250, "percent_of_heat_capacity_that_carries_half_the_heat": 1.0}, "frequency_below_which_heat_is_carried_cm-1": {"50%": 33, "90%": 77}, "percent_of_heat_by_frequency_cm-1": {"0 to 20": 16, "20 to 30": 28, "30 to 40": 22, "40 to 50": 9, "50 to 60": 7, "60 to 70": 6, "70 to 80": 4, "80 to 90": 3, "90 to 100": 3, "over 100": 3}, "percent_of_heat_by_branch": {"1": 30, "2": 34, "3": 35, "4": 0, "5": 0, "6": 0}, "modes_that_carry_the_most_heat": [{"branch": 3, "at": "q = (2/21, 2/21, 0)", "equivalent_wavevectors": 12, "frequency_cm-1": 29, "speed_km_per_s": 3.8, "lifetime_ps": 860, "percent_of_heat": 8.2}, {"branch": 3, "at": "q = (1/7, 1/21, 1/21)", "equivalent_wavevectors": 24, "frequency_cm-1": 33, "speed_km_per_s": 3.9, "lifetime_ps": 300, "percent_of_heat": 5.3}, {"branch": 2, "at": "q = (1/7, 1/7, 1/21)", "equivalent_wavevectors": 24, "frequency_cm-1": 26, "speed_km_per_s": 2.4, "lifetime_ps": 490, "percent_of_heat": 3.1}, {"branch": 3, "at": "q = (1/21, 1/21, 1/21)", "equivalent_wavevectors": 8, "frequency_cm-1": 19, "speed_km_per_s": 4.2, "lifetime_ps": 280, "percent_of_heat": 2.8}, {"branch": 2, "at": "q = (4/21, 2/21, 0)", "equivalent_wavevectors": 24, "frequency_cm-1": 28, "speed_km_per_s": 2.1, "lifetime_ps": 520, "percent_of_heat": 2.6}, {"branch": 3, "at": "q = (2/21, 0, 0)", "equivalent_wavevectors": 6, "frequency_cm-1": 19, "speed_km_per_s": 3.6, "lifetime_ps": 480, "percent_of_heat": 2.4}, {"branch": 1, "at": "q = (5/21, 1/7, 1/21)", "equivalent_wavevectors": 48, "frequency_cm-1": 27, "speed_km_per_s": 1.9, "lifetime_ps": 320, "percent_of_heat": 2.3}, {"branch": 1, "at": "q = (5/21, 1/21, 1/21)", "equivalent_wavevectors": 24, "frequency_cm-1": 29, "speed_km_per_s": 2.0, "lifetime_ps": 390, "percent_of_heat": 1.7}], "heat_capacity_weighted_anharmonic_linewidth_percent_of_frequency": 1.1, "cubic_forces_at_classical_thermal_displacements_percent_of_harmonic": 22, "four_phonon_percent_of_heat_carrying_phonons_scattering": 26, "tunnelling_percent_of_conductivity": 1}, "measured": ["The measured thermal conductivity of the lattice is 18 W/(m K), at 300 K (quoted by Toher et al., arXiv:1407.7789, 2014).", "Defects scatter too, so a real sample's value tends to lie below a perfect crystal's.", "Measured: thermal conductivity 0.18 W/(cm K) (cubic, 300 K).", "Measured: thermal conductivity 18 W/(m K) (300 K)."], "structure": {"cell": {"a": 6.082}, "sites": [["Zn", "4a", 0, 0, 0], ["Te", "4c", 0.25, 0.25, 0.25]], "relaxed_in": "r²SCAN+rVV10", "starting_structure": "a measured one from the Crystallography Open Database"}, "ground_state": {"method": "r²SCAN+rVV10", "program": "dft", "energy_above_hull_meV_per_atom": 0, "magnetic_order": "none"}, "notes_on_the_results": {"notes": ["The conductivity would be 47% higher without four-phonon scattering, and 1% lower in the relaxation-time approximation.", "Our own correction for the longest sound waves, which phono3py's mesh samples poorly, gives 7% of the conductivity.", "A separate calculation of its harmonic spectrum, by frozen waves, found no imaginary mode at its own wavevectors."]}, "run_times": {"this_property": ["Drawing of randomly displaced supercells: 1 s on 4 vCPUs (AMD EPYC).", "r²SCAN+rVV10 single point, 44 runs: from 14 s (24 atoms, 12 k-points) to 71 s (30 atoms, 3×3×3 k-mesh) on 16 vCPUs, summing to 21 min.", "r²SCAN+rVV10 single point, 36 runs: from 24 s (16 atoms, 12 k-points) to 99 s (26 atoms, 9 k-points) on 4 vCPUs (AMD EPYC), summing to 33 min.", "r²SCAN DFPT permittivity and Born charges with their ground state (2 atoms, 7×7×7 k-mesh, 8×8×8 k-mesh for the field's response in a reduced basis): 26 s on 4 vCPUs (Intel Xeon).", "phono3py and FourPhonon, phonon Boltzmann transport with three-phonon scattering and randomly sampled four-phonon processes, after a fit of force constants to given forces (2 atoms, 9,261 three-phonon q-points): 2.0 min on 16 vCPUs (AMD EPYC).", "Together these used 8.3 vCPU-hours."]}}